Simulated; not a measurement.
{"formula": "C6H26As2Mn3N8S6", "space_group": "P-1", "property": "orbital make-up of the electronic states", "method": {"name": "r²SCAN+rVV10, with Löwdin's projections of the states", "program": "our DFT code", "known_error": "In our tests on 61 crystals, our DFT code and VASP agreed within 0.05 eV on a centre and 1 point on a share nine times in ten, but another choice of orbitals often changes a share by 10 to 60% of itself, and typically moves a centre by 0.1 eV, or by 0.3 for an early metal's d and 0.7 for a metal's p."}, "notes": ["Our DFT code projects the states on free atoms' orbitals, made orthogonal by Löwdin's method, and our own script averages over energy, so counts and shares are approximate.", "A shell's centre is the mean energy of the middle 80% of its filled states, over all its element's atoms, and its marks are the means around their 10% and 90% points. Its count includes its share of the bonds, so a formally empty shell has one too.", "Energies are from the valence-band top, and states are counted down to −12 eV, or −17 for As 4s. A shell may have gaps between its marks, so its centre is a mean and needn't be a level. Weight in a distant band can pull a mark far out, and the centre too.", "The shares of the highest filled and the lowest empty state are means over any states that are degenerate with them. Those within 0.3 eV can differ, since a flatter band nearby can outweigh that state.", "The rest of the states lies in shells that aren't named, such as most elements' outer s, or in no orbital, as between the atoms. Most metals' empty p shells aren't projected on, so their neighbours' counts and shares take in part of that weight.", "The remaining notes are on the crystal's structure and ground state.", "Without a U, the gap in r²SCAN+rVV10 of a compound with moments on an open d shell can be several times too narrow.", "r²SCAN+rVV10 can choose the wrong magnetic order, or give one to a crystal that really has none."], "caution": "Some of these results are doubtful; see the notes after them.", "structure": {"cell": {"a": 7.681, "b": 7.938, "c": 9.897, "alpha": 74.47, "beta": 70.98, "gamma": 74.62}, "sites": [["Mn", "1a", 0, 0, 0], ["Mn", "1c", 0, 0.5, 0], ["Mn", "1f", 0.5, 0, 0.5], ["C", "2i", 0.0941, 0.97, 0.5179], ["C", "2i", 0.1613, 0.2741, 0.4409], ["C", "2i", 0.3242, 0.3715, 0.3749], ["As", "2i", 0.3777, 0.2, 0.8599], ["N", "2i", 0.1436, 0.7492, 0.1206], ["N", "2i", 0.2236, 0.6155, 0.0326], ["N", "2i", 0.2304, 0.0846, 0.4318], ["N", "2i", 0.4686, 0.2941, 0.4538], ["H", "2i", 0.0418, 0.6997, 0.2073], ["H", "2i", 0.0739, 0.9645, 0.6337], ["H", "2i", 0.0519, 0.3384, 0.3846], ["H", "2i", 0.1028, 0.2817, 0.5564], ["H", "2i", 0.1588, 0.8353, 0.4978], ["H", "2i", 0.2429, 0.7774, 0.1547], ["H", "2i", 0.2631, 0.0777, 0.3242], ["H", "2i", 0.2936, 0.678, 0.9326], ["H", "2i", 0.2723, 0.5142, 0.3756], ["H", "2i", 0.3172, 0.5155, 0.0752], ["H", "2i", 0.3891, 0.3551, 0.2617], ["H", "2i", 0.4144, 0.6533, 0.6057], ["H", "2i", 0.4195, 0.3398, 0.5496], ["S", "2i", 0.1723, 0.1783, 0.0844], ["S", "2i", 0.2171, 0.4554, 0.7532], ["S", "2i", 0.3072, 0.9897, 0.7831]], "relaxed_in": "r²SCAN+rVV10", "starting_structure": "a measured one from the Crystallography Open Database"}, "values": {"filled_shells": {"Mn 3d": {"electrons_per_atom": 5.3, "centre_eV": -2.69, "lower_mark_eV": -4.5, "upper_mark_eV": -0.6}, "C 2p": {"electrons_per_atom": 2.7, "centre_eV": -7.1, "lower_mark_eV": -9.5, "upper_mark_eV": -4.6}, "As 4s": {"electrons_per_atom": 1.7, "centre_eV": -11.48, "lower_mark_eV": -15.3, "upper_mark_eV": -4.4}, "As 4p": {"electrons_per_atom": 2.4, "centre_eV": -4.21, "lower_mark_eV": -5.4, "upper_mark_eV": -1.7}, "N 2p": {"electrons_per_atom": 3.8, "centre_eV": -7.06, "lower_mark_eV": -10.2, "upper_mark_eV": -3.3}, "H 1s": {"electrons_per_atom": 0.5, "centre_eV": -7.38, "lower_mark_eV": -10.3, "upper_mark_eV": -4.3}, "S 3p": {"electrons_per_atom": 4.8, "centre_eV": -2.97, "lower_mark_eV": -5.3, "upper_mark_eV": -1.2}}, "shares_within_0.3_eV_of_the_valence_band_top_percent": {"Mn 3d": 44, "S 3p": 27, "N 2p": 20, "H 1s": 2, "C 2p": 1, "As 4p": 1, "the rest": 5}, "shares_within_0.3_eV_of_the_conduction_band_bottom_percent": {"As 4p": 24, "S 3p": 22, "Mn 3d": 21, "H 1s": 7, "As 4s": 6, "N 2p": 2, "C 2p": 1, "the rest": 17}, "shares_of_the_highest_filled_state_percent": {"Mn 3d": 44, "N 2p": 30, "S 3p": 17, "H 1s": 2, "C 2p": 2, "the rest": 5}, "shares_of_the_lowest_empty_state_percent": {"S 3p": 26, "As 4p": 23, "Mn 3d": 16, "As 4s": 8, "H 1s": 7, "N 2p": 2, "the rest": 18}, "other_spins_edge_below_the_valence_band_top_eV": 0.44, "other_spins_edge_above_the_conduction_band_bottom_eV": 0.02, "top_and_bottom_have_opposite_spins": true}, "ground_state": {"method": "r²SCAN+rVV10", "program": "our DFT code", "energy_above_hull_meV_per_atom": 116, "magnetic_order": "ferrimagnetic", "kind_of_order_is_decided_in_this_method": false}, "notes_on_the_results": {"notes": ["What a shell has below the lowest energy that is counted, as in the 2s bands of N, O and F, is left out, so its count can be short. That limit may run through a band here, so the marks and centres of N 2p and H 1s may depend on it.", "The remaining notes are on the crystal's structure and ground state.", "The magnetic order is undecided, since the lowest states are too close to rank with confidence.", "The gap depends on the order: in r²SCAN+rVV10 and on the same k-points, another state, with opposed spins and no net moment, has a gap that is 0.11 eV wider."]}, "run_times": {"this_property": ["Our DFT code, r²SCAN+rVV10 single point with density of states (51 atoms, 48 k-points, 384-point k-mesh for the density of states, spin-polarised): 6.8 min on 16 vCPUs (AMD EPYC)."]}}